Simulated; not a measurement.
{"material": "amorphous Fe₆₂Co₂₆Zr₁₂", "nominal_atomic_percent": {"Co": 26.0, "Fe": 62.0, "Zr": 12.0}, "how_its_cells_were_made": "The learned potential PET-OMat-S 1.0 cooled 4 melts of about 100 atoms (starting temperature 1700 to 1900 K) at 14 to 40 K/ps, with its pressure corrected to DFT's, to 45% of their starting temperature, and then to 300 K in a few ps. VASP, in r²SCAN at one k-point, with collinear spin from a ferromagnetic start, then relaxed each glass's atoms and volume at 0 K. So fast a quench leaves more disorder than a real glass has, and the composition may really crystallise or unmix.", "cell": "Number 2 of 4. One cell's values scatter about the glass's.", "atoms_in_the_cell": {"Co": 26, "Fe": 62, "Zr": 12}, "structure": {"method": "A learned potential's quench, relaxed in r²SCAN by VASP.", "cubic_cell_side_angstrom": 10.912, "positions_angstrom": {"Co": [[8.44, 3.6, 7.03], [2.79, 9.67, 2.71], [6.48, 10.3, 2.1], [4.68, 6.2, 4.34], [6.02, 5.57, 9.62], [10.67, 1.88, 3.46], [8.26, 7.48, 5.8], [6.99, 0.24, 4.72], [6.95, 6.66, 3.9], [4.56, 0.71, 1.8], [3.14, 6.98, 2.58], [9.6, 6.57, 9.32], [6.79, 0.67, 8.99], [7.8, 9.68, 6.72], [9.02, 2.59, 1.68], [10.63, 4.21, 8.47], [0.81, 1.45, 8.62], [1.96, 9.96, 8.28], [0.46, 9.84, 1.4], [6.25, 2.68, 5.67], [7.57, 9.04, 4.1], [7.18, 1.37, 0.68], [1.67, 3.53, 4.14], [1.62, 8.73, 10.35], [1.53, 8.18, 6.13], [7.89, 6.47, 0.06]], "Fe": [[9.4, 0.02, 7.93], [2.76, 0.89, 7.1], [7.26, 8.24, 1.52], [0.45, 10.44, 3.81], [3.47, 8.15, 4.74], [10.22, 2.08, 6.9], [0.01, 10.44, 9.86], [10.69, 4.21, 5.65], [5.98, 7.9, 10.36], [1.22, 3.27, 10.19], [7.67, 1.34, 6.96], [1.01, 5.68, 2.86], [10.15, 8.09, 0.15], [9.4, 0.26, 5.29], [5.59, 10.38, 10.76], [0.05, 1.34, 0.75], [6.0, 4.22, 3.87], [0.88, 6.4, 9.96], [8.18, 4.79, 9.09], [0.47, 10.54, 6.57], [4.81, 10.32, 3.92], [1.25, 7.44, 1.3], [4.37, 4.22, 10.63], [5.37, 3.24, 1.73], [5.07, 1.87, 10.57], [10.66, 6.62, 5.2], [3.89, 9.05, 9.57], [2.6, 5.18, 9.02], [4.7, 2.31, 7.22], [6.04, 9.38, 8.29], [5.39, 8.22, 3.17], [4.43, 0.3, 8.68], [1.89, 0.99, 2.61], [3.51, 6.35, 6.64], [10.11, 4.31, 3.25], [5.84, 8.19, 5.88], [1.14, 1.53, 5.29], [6.52, 1.68, 2.96], [9.95, 8.95, 5.04], [4.93, 7.17, 8.27], [1.18, 8.13, 3.73], [3.52, 6.84, 10.57], [8.56, 5.3, 4.79], [3.45, 4.47, 2.91], [6.45, 3.06, 8.8], [4.26, 8.77, 1.12], [3.08, 2.62, 1.17], [2.36, 7.59, 8.38], [3.26, 2.52, 9.17], [7.16, 3.81, 0.19], [2.11, 5.84, 4.88], [4.52, 4.52, 8.05], [5.35, 0.08, 6.4], [0.95, 3.33, 1.92], [7.51, 7.38, 8.31], [3.81, 9.16, 7.01], [2.57, 10.38, 5.12], [7.85, 4.75, 2.37], [2.24, 5.12, 0.81], [4.12, 4.26, 5.45], [0.83, 6.01, 7.34], [9.26, 5.82, 7.11]], "Zr": [[9.01, 10.75, 2.44], [8.24, 9.67, 10.2], [8.49, 2.63, 4.5], [2.02, 3.55, 6.98], [9.48, 7.25, 2.8], [2.6, 0.27, 10.82], [9.14, 2.13, 9.63], [5.5, 5.99, 1.55], [6.47, 5.38, 6.54], [10.07, 4.87, 0.51], [10.37, 8.4, 7.88], [3.97, 1.89, 4.32]]}}, "density": {"method": "The volume that VASP's r²SCAN gave after the learned potential's quench.", "known_error": "Against 31 measured amorphous metals it was 3% high on average, and its root-mean-square error in a change was 9%.", "g_per_cm3": 7.78}}